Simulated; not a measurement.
{"formula": "Ca2Ag12Al5", "space_group": "R-3m", "property": "orbital make-up of the electronic states", "method": {"name": "r²SCAN, with Löwdin's projections of the states", "program": "our DFT code", "known_error": "In our tests on 61 crystals, our DFT code and VASP agreed within 0.05 eV on a centre and 1 point on a share nine times in ten, but another choice of orbitals often changes a share by 10 to 60% of itself, and typically moves a centre by 0.1 eV, or by 0.3 for an early metal's d and 0.7 for a metal's p."}, "notes": ["Our DFT code projects the states on free atoms' orbitals, made orthogonal by Löwdin's method, and our own script averages over energy, so counts and shares are approximate.", "A shell's centre is the mean energy of the middle 80% of its filled states, over all its element's atoms, and its marks are the means around their 10% and 90% points. Its count includes its share of the bonds, so a formally empty shell has one too.", "Energies are from the Fermi level, and states are counted down to −12 eV, or −17 for Al 3p. A shell may have gaps between its marks, so its centre is a mean and needn't be a level. Weight in a distant band can pull a mark far out, and the centre too.", "Densities of states are of both spins, and are converged to about 5%, except beside narrow peaks and in dips. Those at the Fermi level are averaged over about 0.1 eV, so beside a steep edge they take in its tail.", "The empty d shell of Ca is projected on for the shares, and not for the counts.", "The d shell of Ca is wide enough to take in part of the neighbours' states, so its weight at the Fermi level can be too high."], "caution": "Some of these results are doubtful; see the notes after them.", "values": {"filled_shells": {"Ag 4d": {"electrons_per_atom": 9.8, "centre_eV": -5.24, "lower_mark_eV": -6.4, "upper_mark_eV": -4.0}, "Al 3p": {"electrons_per_atom": 2.7, "centre_eV": -3.44, "lower_mark_eV": -7.1, "upper_mark_eV": -0.6}}, "states_at_the_fermi_level_per_eV_per_atom": 0.26, "mean_states_per_eV_per_atom_in_ranges_from_the_fermi_level": {"−1.5 to 0 eV": 0.33, "−0.3 to 0 eV": 0.26, "0 to 0.3 eV": 0.3, "0 to 1.5 eV": 0.32}, "shares_at_the_fermi_level_percent": {"Al 3p": 32, "Ca 3d": 15, "Ag 4d": 9, "the rest": 44}, "states_at_the_fermi_level_per_eV_per_atom_of_its_element": {"Ca 3d": 0.37, "Ag 4d": 0.037, "Al 3p": 0.31}}, "structure": {"cell": {"a": 9.374, "c": 14.005}, "sites": [["Ca", "6c", 0, 0, 0.3438], ["Ag", "18f", 0.299, 0, 0], ["Ag", "18h", 0.1593, 0.8407, 0.183], ["Al", "6c", 0, 0, 0.0949], ["Al", "9d", 0.5, 0, 0.5]], "relaxed_in": "r²SCAN", "starting_structure": "a calculated one from the Alexandria database"}, "ground_state": {"method": "r²SCAN", "program": "our DFT code", "energy_above_hull_meV_per_atom": 25, "magnetic_order": "none"}, "notes_on_the_results": {"notes": ["Within 1.5 eV of the Fermi level the density of states, per eV and atom and averaged over about 0.1 eV, is highest (0.40) at +1.05 eV. Within 1.5 eV of the Fermi level it is lowest (0.21) at the upper end of that range.", "The rest of the states lies in shells that aren't named, such as most elements' outer s, or in no orbital, as between the atoms. At the Fermi level it is so large that the named shells are a poor description. Most metals' empty p shells aren't projected on, so their neighbours' counts and shares take in part of that weight."]}, "run_times": {"this_property": ["Our DFT code, r²SCAN single point with density of states, 2 runs (19 atoms, 5×5×5 k-mesh, 10×10×10 k-mesh for the density of states): 40 to 49 s each on 16 vCPUs (AMD EPYC).", "Of these, the runs added for the analysis of the shells (methods run: r²SCAN) used 13 vCPU-minutes.", "Of these, the runs added for the analysis of the Fermi level (methods run: r²SCAN) used 11 vCPU-minutes.", "A calculation may also rest on runs that weren't added for it."]}}